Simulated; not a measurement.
{"property": "formation energy and charge levels of a defect in a 2D semiconductor or insulator", "host": "monolayer MoTe₂ (2H)", "formula": "MoTe2", "defect": "Ir on a site of Mo", "symbol": "Ir_Mo", "series": ["Atoms on a site of Mo, in monolayer MoTe₂, with what is put in changing", "Monolayers with Ir on the site of a cation, with the host changing"], "method": "Plane-wave PAW DFT in our DFT code, on a free-standing monolayer that repeats only in its plane, with no symmetry and no vibrations. r²SCAN+rVV10 made 76 rough relaxations in a cell of 36 sites at one k-point, from different sites, remade bonds, random moves and net spins, and from the lowest neutral shapes among 120 relaxations in the learned potential PET-MAD and in another. r²SCAN+rVV10 relaxed the lowest few at each charge in the main cell of 108 sites at Γ, and HSE06, which has no dispersion here, relaxed the lowest few of those, and each charge's shape at the next. r²SCAN+rVV10 also tried HSE06's lowest. rev-vdW-DF2 relaxed only r²SCAN+rVV10's lowest, or failing that HSE06's. Each of these three functionals has its own lattice, which is held. Forces were brought under 0.025 eV/Å. The charges from −2 to +2 were tried. The screened hybrid is a single point on HSE06's structure. It is r²SCAN with a share of exact exchange that follows the sheet's calculated screening, from 5% at short range to 100% at long range. Spin–orbit coupling is only in the values that name it, which are single points with any moment along the normal. Each listed charge's lowest state in the main cell was tested by our DFT code's search for lower electronic states. A charged cell is corrected to a lone defect by our own form of the dielectric-slab correction (after Komsa and others, Phys. Rev. X 4, 031044), with r²SCAN+rVV10's static polarisabilities and the far atoms' potentials.", "lab_check_and_known_error": "This kind missed its lab check for levels, sites and ionisation energies, and passed it for the type of doping. The levels were measured by tunnelling in Mo and W dichalcogenides on substrates, while these sheets are free, and are themselves uncertain by 0.1 to 0.35 eV. With spin–orbit shifts added, HSE06's one-electron levels missed 21 measured depths by 0.30 eV on average (14% of the gap, against a mark of 10%), mostly by being shallower, and ordered 87% of clearly different pairs rightly. Its charge transition levels missed 12 by 0.29 eV (15%), the screened hybrid's by 0.27 (14%), and both ordered only 55% rightly. HSE06 had the measured type of doping in 24 of 26 cases, and the site, shape or spin in 10 of 14, some of them measured on thicker crystals, and two hosts' ionisation energies missed by 3% on average. Before doubtful measurements were set aside those were 25 of 29, 10 of 15 and, for three hosts, 6%. No formation energy was checked against a measurement. In r²SCAN+rVV10, and mostly in Mo and W dichalcogenides, a cell about twice as large moved formation energies and levels by 0.02 eV on average (under 1% of the mean energy or gap), though a shallow carrier's can move by 0.2. In that functional VASP repeated 49 formation energies to 0.02 eV on average (0.7% of their mean size), and 99 levels to under 0.01 eV (0.3% of the gap). In 59 cases from across this kind, a search with three times the starts found an HSE06 state that was over 0.1 eV lower (4% of a typical gap) at 10 of 195 charges, by up to 0.85 eV, though at none in a Mo or W dichalcogenide.", "definitions": "A defect counts as named while its guests stay near their sites and no other atom leaves its own by most of a bond. Other defects of the same atoms, such as swaps, weren't searched in full. Charge transition levels are thermodynamic, between the lowest shapes and spins found at each charge, and include the weakly screened energy of charging a sheet in vacuum. Of the band gaps, only the screened hybrid's and G₀W₀'s have that energy too, so a level just beyond another method's edge (a negative depth) can be inside a free sheet's gap. The screened hybrid's depths can be a few tenths of an eV too large, as its gap is mostly wider than G₀W₀'s and lacks spin–orbit coupling. A substrate or a dielectric would narrow the gap, and make donors and acceptors shallower. A carrier spreads over the cell if its mean weight on the outer half of the atoms is over 60% of that on all. A charge that is only such a carrier isn't counted, and a method that doesn't hold a charge has no value for its levels. A defect that is positive at mid-gap acts as a donor, and one that is negative as an acceptor, while a neutral one may still be a deep trap. There two charges are given where a level lies within 0.1 eV, and a neutral defect's spread carrier counts as given up. The screening length is 2π times the in-plane polarisability. One-electron levels are Kohn–Sham eigenvalues above that method's valence band, aligned by the far atoms with no charge correction. They're among the ten bands on either side of the last filled one, less those that spread over the cell. Without spin or spin–orbit coupling each holds two electrons. HSE06's solid reservoirs have r²SCAN+rVV10's cells, which are scaled to its own minimum unless they hold layers, chains or molecules. In a limit that is rich in one of the host's elements, the monolayer sets the other's, and no further compound is considered. A method in which the monolayer is unstable against its elements has no such limits. Heights count from the bent sheet, and nearest atoms are in Å from the defect's middle, with z along the normal. Moments are Hirshfeld's. A small v is a vacancy.", "notes": ["HSE06 suits metals poorly, so its formation energies that rest on metallic Ir are less sure, though the levels don't rest on that. In HSE06, r²SCAN+rVV10 and rev-vdW-DF2 that metal has a cohesion of about 6.4, 7.6 and 7.7 eV an atom.", "Ir_Mo(0) has opposed moments in HSE06, which favours them, so it may be a broken-symmetry stand-in for the true spin state. Its largest moment is 0.8 μB there, and 0.7 in r²SCAN+rVV10.", "Ir_Mo(-1) has opposed moments in HSE06, which favours them, so it may be a broken-symmetry stand-in for the true spin state. Its largest moment is 1.0 μB there, and 0.9 in r²SCAN+rVV10.", "In HSE06 the level to the charge -2 lies well inside the conduction band, and isn't listed.", "In the screened hybrid the charge +2 is stable over less than 0.15 eV, which is within the method's error."], "host_values": {"lattice_constants_Å": {"HSE06": [3.512], "r²SCAN+rVV10": [3.54], "rev-vdW-DF2": [3.538]}, "bonds_in_HSE06_Å": {"Mo–Te": [2.7]}, "band_gap_eV": {"HSE06": 1.57, "screened hybrid": 1.9, "r²SCAN+rVV10": 1.17, "rev-vdW-DF2": 1.11, "r²SCAN+rVV10 with spin–orbit coupling": 1.04, "G₀W₀ from r²SCAN, on HSE06's structure": 1.67}, "valence_band_from_the_vacuum_eV": {"HSE06": -5.22, "screened hybrid": -5.4, "r²SCAN+rVV10": -5.08, "rev-vdW-DF2": -5.08, "r²SCAN+rVV10 with spin–orbit coupling": -4.95}, "static_screening_length_in_r²SCAN+rVV10_Å": 67.6, "carriers_trapped_by_the_perfect_sheet": {"about": "In the same cells and methods, the sheet with no defect was searched for a pair of holes or of electrons that traps itself, from joined atoms and broken bonds, and in HSE06 for a single carrier, from a few distortions. A positive depth means that they are lower trapped than in the band, and a negative one that the state is metastable. No barrier to trapping was calculated, and none of this was checked against a measurement.", "states": [{"carriers": "an electron", "structure_in_HSE06": "No bond is made or broken. The largest moment is 0.78 μB, on Mo.", "transition": "(0/-1)", "below_the_conduction_band_eV": {"HSE06": -0.06, "screened hybrid": 0.02}}, {"carriers": "two electrons", "structure_in_HSE06": "No bond is made or broken. The largest moment is 0.80 μB, on Mo.", "transition": "(0/-2)", "below_the_conduction_band_eV": {"HSE06": -0.33, "screened hybrid": -0.24}}]}, "formation_energy_eV_per_formula_unit": {"HSE06": -1.0, "r²SCAN+rVV10": -0.66, "rev-vdW-DF2": -0.53}}, "formation_energy_when_neutral_eV": {"from fcc Ir and bcc Mo": {"HSE06": 1.39, "r²SCAN+rVV10": 1.69, "rev-vdW-DF2": 1.71}, "on the two limits": "They are lower bounds, since a guest's own compounds with the host's elements may form first, which can raise them by several eV.", "Mo-rich, with Ir from fcc Ir": {"HSE06": 1.39, "r²SCAN+rVV10": 1.69, "rev-vdW-DF2": 1.71}, "Te-rich, with Ir from fcc Ir": {"HSE06": 0.39, "r²SCAN+rVV10": 1.03, "rev-vdW-DF2": 1.18}}, "charge_with_the_Fermi_level_at_mid_gap": {"HSE06": "0", "screened hybrid": "0", "r²SCAN+rVV10": "0", "rev-vdW-DF2": "0"}, "charges_stable_within_the_gap": {"HSE06": [1, 0, -1], "screened hybrid": [2, 1, 0, -1]}, "charge_transition_levels": [{"transition": "(+2/+1)", "from_the_vacuum_eV": {"HSE06": -5.39, "screened hybrid": -5.34, "r²SCAN+rVV10": -5.4, "rev-vdW-DF2": -5.49, "r²SCAN+rVV10 with spin–orbit coupling": -5.38}, "above_the_valence_band_eV": {"HSE06": -0.18, "screened hybrid": 0.06, "r²SCAN+rVV10": -0.33, "rev-vdW-DF2": -0.41, "r²SCAN+rVV10 with spin–orbit coupling": -0.43}, "below_the_conduction_band_eV": {"HSE06": 1.75, "screened hybrid": 1.85, "r²SCAN+rVV10": 1.5, "rev-vdW-DF2": 1.52, "r²SCAN+rVV10 with spin–orbit coupling": 1.47}}, {"transition": "(+1/0)", "from_the_vacuum_eV": {"HSE06": -4.82, "screened hybrid": -4.74, "r²SCAN+rVV10": -4.78, "rev-vdW-DF2": -4.74, "r²SCAN+rVV10 with spin–orbit coupling": -4.77}, "above_the_valence_band_eV": {"HSE06": 0.39, "screened hybrid": 0.66, "r²SCAN+rVV10": 0.29, "rev-vdW-DF2": 0.34, "r²SCAN+rVV10 with spin–orbit coupling": 0.18}, "below_the_conduction_band_eV": {"HSE06": 1.17, "screened hybrid": 1.24, "r²SCAN+rVV10": 0.88, "rev-vdW-DF2": 0.77, "r²SCAN+rVV10 with spin–orbit coupling": 0.86}}, {"transition": "(0/-1)", "from_the_vacuum_eV": {"HSE06": -4.07, "screened hybrid": -3.98, "r²SCAN+rVV10": -4.0, "rev-vdW-DF2": -3.85, "r²SCAN+rVV10 with spin–orbit coupling": -3.99}, "above_the_valence_band_eV": {"HSE06": 1.15, "screened hybrid": 1.42, "r²SCAN+rVV10": 1.07, "rev-vdW-DF2": 1.23, "r²SCAN+rVV10 with spin–orbit coupling": 0.96}, "below_the_conduction_band_eV": {"HSE06": 0.42, "screened hybrid": 0.48, "r²SCAN+rVV10": 0.1, "rev-vdW-DF2": -0.12, "r²SCAN+rVV10 with spin–orbit coupling": 0.08}}], "agreement_of_the_methods": "HSE06, r²SCAN+rVV10 and rev-vdW-DF2 agree on the sign of the formation energy from the elements, and span 0.32 eV, or 19% of the largest. HSE06, screened hybrid, r²SCAN+rVV10 and rev-vdW-DF2 agree on its charge at mid-gap. From the vacuum, the 4 functionals' (+2/+1) levels span 0.15 eV, or 10% of HSE06's gap. From the vacuum, the 4 functionals' (+1/0) levels span 0.08 eV, or 5% of HSE06's gap. From the vacuum, the 4 functionals' (0/-1) levels span 0.22 eV, or 14% of HSE06's gap.", "states": [{"charge": 2, "method": "HSE06", "net_spin_μB": 1, "structure": "One Ir lies 0.28 Å sideways from a site of Mo, with 6 Te at 2.60 (×2) and 2.70 (×4) Å and 2 Mo at 3.27 Å.", "largest_moments_μB": ["Mo 0.51", "Mo 0.51", "Mo 0.19", "Mo -0.11", "Mo -0.11", "Ir 0.05"], "Bader_charges_e": ["Ir -0.59"], "one_electron_levels_in_the_gap_eV": {"HSE06": ["0.98: up, empty, 57% on Mo, 30% on Te, 13% on Ir", "1.18: up, empty, 58% on Mo, 34% on Te, 8% on Ir", "0.93: down, empty, 70% on Mo, 24% on Te, 6% on Ir", "0.98: down, empty, 56% on Mo, 32% on Te, 12% on Ir", "1.35: down, empty, 53% on Mo, 35% on Te, 11% on Ir"], "r²SCAN+rVV10 with spin–orbit coupling": ["0.43: empty", "0.49 (×2): empty", "0.71: empty", "0.82: empty"]}, "charge_correction_eV": 2.57, "nearest_atoms": ["Ir 0.00 0.00 0.00", "Te 1.97 -0.80 1.66", "Te 0.29 2.11 1.66", "Te 1.97 -0.80 -1.66", "Te 0.29 2.11 -1.66", "Te -1.60 -0.92 -1.83", "Te -1.60 -0.92 1.83", "Mo -1.53 -2.88 0.00", "Mo -3.27 0.11 0.00", "Mo -1.55 3.19 0.00", "Mo 1.99 -2.94 0.00", "Mo 3.90 0.21 0.00", "Mo 2.13 3.27 0.00"]}, {"charge": 1, "method": "HSE06", "net_spin_μB": 0, "structure": "One Ir lies 0.37 Å sideways from a site of Mo, with 6 Te at 2.58 (×2) and 2.70 (×4) Å and 2 Mo at 3.20 Å.", "Bader_charges_e": ["Ir -0.59"], "one_electron_levels_in_the_gap_eV": {"HSE06": ["0.22: filled, 70% on Mo, 28% on Te", "1.06: empty, 58% on Mo, 29% on Te, 13% on Ir", "1.47: empty, 69% on Mo, 26% on Te, 5% on Ir"], "r²SCAN+rVV10 with spin–orbit coupling": ["0.17 (×2): filled", "0.56 (×2): empty", "0.95 (×2): empty", "1.03 (×2): empty"]}, "charge_correction_eV": 0.66, "nearest_atoms": ["Ir 0.00 0.00 -0.01", "Te 0.40 2.11 1.63", "Te 2.03 -0.71 1.63", "Te 0.40 2.11 -1.64", "Te 2.03 -0.71 -1.64", "Te -1.56 -0.90 1.85", "Te -1.56 -0.90 -1.86", "Mo -1.48 -2.84 0.00", "Mo -3.20 0.14 0.00", "Mo -1.46 3.23 0.00", "Mo 2.06 -2.88 -0.01", "Mo 3.98 0.32 0.00", "Mo 2.26 3.29 0.00"], "next_states_found": [{"higher_by_eV": {"HSE06": 0.04}, "net_spin_μB": 0, "structure": "One Ir lies 0.26 Å sideways from a site of Mo, with 6 Te at 2.64 (×4) and 2.70 (×2) Å and 2 Mo at 3.32 Å. Its moments are opposed (a broken-symmetry state), so this isn't a true gap between multiplets."}, {"higher_by_eV": {"HSE06": 0.05}, "net_spin_μB": 2, "structure": "One Ir lies 0.26 Å sideways from a site of Mo, with 6 Te at 2.64 (×4) and 2.70 (×2) Å and 2 Mo at 3.33 Å."}]}, {"charge": 0, "method": "HSE06", "net_spin_μB": 1, "structure": "One Ir lies 0.36 Å sideways from a site of Mo, with 6 Te at 2.59 (×2), 2.68 (×2) and 2.71 (×2) Å and 3 Mo at 3.18, 3.29 and 3.51 Å.", "largest_moments_μB": ["Mo 0.83", "Mo -0.74", "Mo 0.69", "Mo 0.23", "Mo -0.13", "Ir 0.10", "Mo -0.06"], "Bader_charges_e": ["Ir -0.56"], "one_electron_levels_in_the_gap_eV": {"HSE06": ["0.18: up, filled, 64% on Mo, 32% on Te", "0.22: up, filled, 62% on Mo, 29% on Te, 9% on Ir", "1.42: up, empty, 59% on Mo, 33% on Te, 8% on Ir", "1.55: up, empty, 71% on Mo, 25% on Te, 5% on Ir", "0.19: down, filled, 65% on Mo, 31% on Te", "1.32: down, empty, 62% on Mo, 28% on Te, 10% on Ir", "1.53: down, empty, 52% on Mo, 38% on Te, 10% on Ir"], "r²SCAN+rVV10 with spin–orbit coupling": ["0.22 (×2): filled", "0.28: filled", "0.83: empty", "0.95: empty"]}, "nearest_atoms": ["Ir 0.00 0.00 0.00", "Te -2.02 -0.85 1.60", "Te -2.02 -0.85 -1.60", "Te -0.39 2.08 1.64", "Te -0.39 2.08 -1.65", "Te 1.54 -0.97 1.85", "Te 1.54 -0.97 -1.85", "Mo 3.18 0.10 0.00", "Mo 1.53 -2.92 0.00", "Mo 1.46 3.19 0.00", "Mo -4.03 0.10 0.00", "Mo -2.24 -3.06 0.00", "Mo -2.21 3.30 0.00"], "next_states_found": [{"higher_by_eV": {"HSE06": 0.07}, "net_spin_μB": 3, "structure": "One Ir lies 0.31 Å sideways from a site of Mo, with 6 Te at 2.60 (×2), 2.68 (×2) and 2.71 (×2) Å and 3 Mo at 3.23, 3.33 and 3.53 Å."}, {"higher_by_eV": {"HSE06": 0.09}, "net_spin_μB": 1, "structure": "One Ir lies 0.31 Å sideways from a site of Mo, with 6 Te at 2.60 (×2), 2.67 (×2) and 2.71 (×2) Å and 3 Mo at 3.21, 3.37 and 3.48 Å. Its moments are opposed (a broken-symmetry state), so this isn't a true gap between multiplets."}]}, {"charge": -1, "method": "HSE06", "net_spin_μB": 2, "structure": "One Ir lies 0.33 Å sideways from a site of Mo, with 6 Te at 2.62 (×4) and 2.71 (×2) Å and 2 Mo at 3.27 Å. Of the host's atoms, these have drawn together: Te–Te from 3.57 to 3.15 Å.", "largest_moments_μB": ["Mo 0.97", "Mo 0.93", "Mo 0.78", "Mo -0.77", "Mo -0.15", "Mo 0.13", "Mo 0.13"], "Bader_charges_e": ["Ir -0.53"], "one_electron_levels_in_the_gap_eV": {"HSE06": ["0.10: up, filled, 61% on Mo, 31% on Te, 8% on Ir", "0.18: up, filled, 65% on Mo, 30% on Te, 5% on Ir", "0.36: up, filled, 58% on Mo, 35% on Te, 8% on Ir", "0.35: down, filled, 57% on Mo, 34% on Te, 9% on Ir", "1.46: down, empty, 68% on Mo, 26% on Te, 6% on Ir"], "r²SCAN+rVV10 with spin–orbit coupling": ["0.10: filled", "0.25: filled", "0.35: filled", "0.42: filled", "0.94: empty"]}, "charge_correction_eV": 0.63, "nearest_atoms": ["Ir 0.00 0.00 0.00", "Te -1.90 -1.13 1.57", "Te -1.90 -1.13 -1.57", "Te -0.34 1.94 1.73", "Te -0.34 1.94 -1.73", "Te 1.51 -1.29 1.72", "Te 1.51 -1.29 -1.72", "Mo 1.49 2.92 0.00", "Mo 3.27 -0.19 0.00", "Mo -2.14 -3.36 0.00", "Mo -3.98 -0.27 0.00", "Mo 1.64 -3.41 0.00", "Mo -2.06 3.16 0.00", "Te 3.22 1.84 1.79", "Te 3.22 1.84 -1.79"], "next_states_found": [{"higher_by_eV": {"HSE06": 0.06}, "net_spin_μB": 4, "structure": "One Ir lies 0.30 Å sideways from a site of Mo, with 6 Te at 2.63 (×4) and 2.71 (×2) Å and 2 Mo at 3.30 Å. Of the host's atoms, these have drawn together: Te–Te from 3.57 to 3.15 Å."}, {"higher_by_eV": {"HSE06": 0.08}, "net_spin_μB": 0, "structure": "One Ir lies 0.39 Å sideways from a site of Mo, with 6 Te at 2.59 (×2) and 2.69 (×4) Å and 2 Mo at 3.23 Å. Its moments are opposed (a broken-symmetry state), so this isn't a true gap between multiplets."}]}], "run_times": ["r²SCAN+rVV10 single point in our DFT code (36 atoms): 14 s on 4 vCPUs (AMD EPYC).", "r²SCAN+rVV10 rough relaxations of the search, up to eight in turn, in our DFT code, 16 runs (36 atoms): 99 to 3,378 s each on 4 vCPUs (AMD EPYC, Intel Xeon).", "relaxations with a learned potential, and not DFT (36 atoms): 6 s on one shared H100.", "relaxations with the learned potential PET-MAD, and not DFT (36 atoms): 55 s on 16 vCPUs (AMD EPYC).", "r²SCAN+rVV10 single point in our DFT code, 7 runs (108 atoms): 46 to 420 s each on 16 vCPUs (AMD EPYC, Intel Xeon).", "r²SCAN+rVV10 relaxation in our DFT code, 17 runs (108 atoms): 145 to 1,867 s each on 16 vCPUs (AMD EPYC, AMD EPYC 9755, Intel Xeon).", "HSE06 single point in our DFT code (108 atoms): 14 s on one H100.", "HSE06 relaxation in our DFT code, 21 runs (108 atoms): 12 to 63 s each on one H100.", "HSE06 search for a lower electronic state in our DFT code, 7 runs (108 atoms): 49 to 116 s each on one H100.", "r²SCAN+rVV10 search for a lower electronic state in our DFT code, 5 runs (108 atoms): 662 to 1,708 s each on 16 vCPUs (AMD EPYC, Intel Xeon).", "screened hybrid single point in our DFT code (108 atoms): 43 s on one H200.", "screened hybrid single point with a search for a lower electronic state in our DFT code, 5 runs (108 atoms): 74 to 225 s each on one H100.", "rev-vdW-DF2 single point in our DFT code (108 atoms): 26 s on 16 vCPUs (AMD EPYC).", "rev-vdW-DF2 relaxation with a search for a lower electronic state in our DFT code, 5 runs (108 atoms): 95 to 736 s each on 16 vCPUs (AMD EPYC, Intel Xeon).", "r²SCAN+rVV10 spin–orbit single point in our DFT code (108 atoms): 17 s on one H100.", "r²SCAN+rVV10 spin–orbit single point with a search for a lower electronic state in our DFT code, 5 runs (108 atoms): 43 to 100 s each on one H100.", "r²SCAN+rVV10 search for a lower electronic state in our DFT code, in which at least one calculation stopped for want of memory (108 atoms): 530 s on 16 vCPUs (AMD EPYC 9755).", "r²SCAN+rVV10 search for a lower electronic state in our DFT code (108 atoms): 38 s on one H100."]}